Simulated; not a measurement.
{"formula": "ThMn2Ge2", "space_group": "I4/mmm", "property": "electric field gradients and quadrupole couplings", "method": {"name": "r²SCAN", "program": "our DFT code", "known_error": "In our tests on 74 crystals, none a known magnet or with a U, 83 quadrupole couplings lay typically 10% from the measured ones, but small ones can be far off, and in four salts with nearly degenerate d orbitals Fe's Mössbauer splittings were mostly 1.6 to 3 times too large."}, "notes": ["The gradients are for atoms at rest. Vzz is the tensor's principal value of largest size. A coupling is the size of eQVzz/h, for the isotope's tabulated quadrupole moment Q (Stone, IAEA, INDC(NDS)-0833, 2021).", "Spin–orbit coupling is left out, which can move the gradients at and beside Th. In our tests it moved some heavy elements' by next to nothing, and Bi's in Bi₂Se₃ by over half.", "We haven't compared a gradient at Th with measurement, so the known error doesn't cover it.", "The gradients are those of the magnetic state, whose order, uneven filling of the orbitals or slight distortion can give a site a gradient or an asymmetry that the structure's symmetry forbids. Where it makes a site's atoms differ, the largest is given. An NQR line leaves out the hyperfine field of that order, which would split it.", "The remaining notes are on the crystal's structure and ground state.", "r²SCAN can give a metal moments that are too large, or that the real one lacks, and can choose the wrong order.", "r²SCAN's large moments on Mn made several metals' volumes over 5% too large in our tests."], "caution": "Some of these results are doubtful; see the notes after them.", "values": {"sites": {"Th": {"Vzz_1e21_V_per_m2": 1.85, "asymmetry": 0.0, "isotope": "229Th", "quadrupole_coupling_size_MHz": 139, "highest_NQR_line_MHz": 41.7}, "Mn": {"Vzz_1e21_V_per_m2": -1.19, "asymmetry": 0.0, "Vzz_axis": "along c", "isotope": "55Mn", "quadrupole_coupling_size_MHz": 9.52, "highest_NQR_line_MHz": 2.86}, "Ge": {"Vzz_1e21_V_per_m2": 10.4, "asymmetry": 0.0, "isotope": "73Ge", "quadrupole_coupling_size_MHz": 49.2, "highest_NQR_line_MHz": 8.21}}}, "structure": {"cell": {"a": 4.115, "c": 11.139}, "sites": [["Th", "2a", 0, 0, 0], ["Mn", "4d", 0, 0.5, 0.25], ["Ge", "4e", 0, 0, 0.3827]], "relaxed_in": "r²SCAN", "starting_structure": "a calculated one from the Materials Project"}, "ground_state": {"method": "r²SCAN", "program": "our DFT code", "energy_above_hull_meV_per_atom": 0, "magnetic_order": "antiferromagnetic"}, "repeats": [{"of": "a calculation of field gradients", "report": ["Electric field gradients at Mn, by VASP in r²SCAN, for the crystal at rest. Vzz is the tensor's principal value of largest size, in 10²¹ V/m², and η its asymmetry. C_Q is the size of eQVzz/h, for ⁵⁵Mn, which has spin 5/2 and Q = +330 mb. Every atom is held where it was in our DFT code's calculation of the field gradients.", "Mn: Vzz = −1.03 along c and η = 0, so ⁵⁵Mn has C_Q = 8.24 MHz and its highest NQR line at 2.47 MHz.", "Vzz at other sites: Th +2.44, Ge +9.71.", "Spin–orbit coupling is left out, which can move the gradients at and beside Th.", "In our tests in r²SCAN, gradients of over 10²¹ V/m² differed between the two codes by 2.5% in the median, and by 14% or more at one site in ten.", "The number of sites follows from the structure, which the repeat holds, so it isn't checked."]}], "notes_on_the_results": {"notes": ["By Löwdin's projections, Mn's d orbitals hold 5.61 electrons, and dxy + dx²−y² − (dxz + dyz)/2 − dz² is −0.10, with z along the axis of Vzz. These counts move charge from anions to cations, so they compare only between sites with like neighbours, and to about 0.03 electron. A positive imbalance makes Vzz more positive, but uneven p orbitals, which aren't counted, often outweigh it.", "At Th and Ge, a coarser mesh of k-points may change the gradient by up to a quarter, or by 0.04 × 10²¹ V/m² where it is small."]}, "run_times": {"this_property": ["Our DFT code, r²SCAN single point with electric field gradients, 2 runs (10 atoms, spin-polarised): 18 s (968 k-points) and 24 s (1,960 k-points) on 16 vCPUs (AMD EPYC).", "Our DFT code, r²SCAN single point (10 atoms, 432 k-points, spin-polarised): 36 s on 4 vCPUs (AMD EPYC).", "Together these used 14 vCPU-minutes."]}}